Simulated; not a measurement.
{"formula": "La4BiSb2P", "space_group": "P2/m", "property": "Mössbauer parameters", "of": {"nucleus": "121Sb"}, "method": {"name": "r²SCAN+rVV10", "program": "dft", "known_error": "In our tests its isomer shifts missed 16 measured ones by 0.5 mm/s on average, and its quadrupole couplings missed 83 measured ones of various elements, three of them Sb's, by 10% in the median."}, "notes": ["The parameters are for atoms at rest. Velocities are for the γ ray of 37.13 keV. The coupling is eQVzz, for the ground level's tabulated quadrupole moment Q of −543 mb (Stone, IAEA, INDC(NDS)-0833, 2021). A site's number counts its element's sites in the structure's order.", "The isomer shift is against InSb, from the density at the nucleus by a straight line that is fitted to the measured shifts of 16 sites. In our tests that line put InSb itself at +0.47 mm/s, and not at zero. How well it ranks similar crystals hasn't been tested.", "Spin–orbit coupling is left out, which can move the gradients at and beside Bi and Sb. In our tests it moved some heavy elements' by next to nothing, and Bi's in Bi₂Se₃ by over half."], "structure": {"cell": {"a": 7.883, "b": 4.543, "c": 7.898, "beta": 109.38}, "sites": [["La", "2m", 0.2379, 0, 0.7354], ["La", "2n", 0.2453, 0.5, 0.26], ["Bi", "1a", 0, 0, 0], ["Sb", "1e", 0.5, 0.5, 0], ["Sb", "1g", 0.5, 0, 0.5], ["P", "1f", 0, 0.5, 0.5]], "relaxed_in": "r²SCAN+rVV10", "starting_structure": "a calculated one from the Alexandria database"}, "values": {"sites": {"Sb1": {"isomer_shift_mm_per_s": 1.01, "quadrupole_coupling_mm_per_s": -0.42, "Vzz_1e21_V_per_m2": 0.96, "asymmetry": 0.01, "Vzz_axis": "towards a neighbouring La"}, "Sb2": {"isomer_shift_mm_per_s": 1.03, "quadrupole_coupling_mm_per_s": 0.38, "Vzz_1e21_V_per_m2": -0.87, "asymmetry": 0.43, "Vzz_axis": "at 30° to its shortest bond (to La)"}}, "mean_isomer_shift_mm_per_s": 1.02}, "ground_state": {"method": "r²SCAN+rVV10", "program": "dft", "energy_above_hull_meV_per_atom": 45, "magnetic_order": "none"}, "notes_on_the_results": {"notes": ["By Löwdin's projections, Sb1's valence shell holds 1.57 s and 3.92 p electrons, of which the p orbital along the axis of Vzz holds 1.30 electrons, and the two across it 1.31 each on average; Sb2's valence shell holds 1.52 s and 3.89 p electrons, of which the p orbital along the axis of Vzz holds 1.30 electrons, and the two across it 1.29 each on average. These counts move charge from anions to cations, so they compare only between sites with like neighbours, and to about 0.03 electron. In our tests an imbalance of under 0.2 electron followed the gradient poorly. In a few test crystals an s electron was worth about −19 mm/s of shift, and a p electron +1.", "The remaining notes are on the crystal's structure and ground state.", "Spin–orbit coupling takes the ground state's density of states at the Fermi level from 0.07 to 0.09 per eV per atom."]}, "run_times": {"this_property": ["r²SCAN+rVV10 single point with electric field gradients, 2 runs (8 atoms): 22 s (686 k-points) and 34 s (1,458 k-points) on 16 vCPUs (AMD EPYC).", "r²SCAN+rVV10 single point (8 atoms, 336 k-points): 21 s on 16 vCPUs (AMD EPYC).", "Together these used 21 vCPU-minutes."]}}